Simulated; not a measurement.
{"formula": "La2O2ICl", "space_group": "P4mm", "property": "orbital make-up of the electronic states", "method": {"name": "r²SCAN, with Löwdin's projections of the states", "program": "our DFT code", "known_error": "In our tests on 61 crystals, our DFT code and VASP agreed within 0.05 eV on a centre and 1 point on a share nine times in ten, but another choice of orbitals often changes a share by 10 to 60% of itself, and typically moves a centre by 0.1 eV, or by 0.3 for an early metal's d and 0.7 for a metal's p."}, "notes": ["Our DFT code projects the states on free atoms' orbitals, made orthogonal by Löwdin's method, and our own script averages over energy, so counts and shares are approximate.", "A shell's centre is the mean energy of the middle 80% of its filled states, over all its element's atoms, and its marks are the means around their 10% and 90% points. Its count includes its share of the bonds, so a formally empty shell has one too.", "What a shell has below the lowest energy that is counted, as in the 2s bands of N, O and F, is left out, so its count can be short.", "Energies are from the valence-band top, and states are counted down to −12 eV. A shell may have gaps between its marks, so its centre is a mean and needn't be a level. Weight in a distant band can pull a mark far out, and the centre too.", "The shares of the highest filled and the lowest empty state are means over any states that are degenerate with them. Those within 0.3 eV can differ, since a flatter band nearby can outweigh that state.", "The rest of the states lies in shells that aren't named, such as most elements' outer s, or in no orbital, as between the atoms. Most metals' empty p shells aren't projected on, so their neighbours' counts and shares take in part of that weight.", "The d shell of La is wide enough to take in part of the neighbours' states, so its weight in the filled states can be too high.", "The f shell of La is empty in the free atom, so its count is mixed in from other states, and its weight in the filled states depends much on the projection.", "r²SCAN puts the empty f levels of La too low, so their share of the lowest empty states can be too high.", "These states are calculated without spin–orbit coupling, which would split I 5p.", "The remaining notes are on the crystal's structure and ground state.", "The gap in r²SCAN is typically 20 to 30% too narrow, by our tests.", "With spin–orbit coupling a gap in r²SCAN is usually too narrow, so it needn't be nearer the real one than the gap without."], "structure": {"cell": {"a": 4.128, "c": 8.19}, "sites": [["La", "1a", 0, 0, 0], ["La", "1b", 0.5, 0.5, 0.294], ["O", "2c", 0.5, 0, 0.152], ["I", "1a", 0, 0, 0.5315], ["Cl", "1b", 0.5, 0.5, 0.8437]], "relaxed_in": "r²SCAN", "starting_structure": "a calculated one, made by putting other elements into a structure from the Materials Project or the Crystallography Open Database and relaxing it with the learned potential PET-OMat"}, "values": {"filled_shells": {"La 5d": {"electrons_per_atom": 1.2, "centre_eV": -2.4, "lower_mark_eV": -3.6, "upper_mark_eV": -1.2}, "La 4f": {"electrons_per_atom": 0.2, "centre_eV": -1.54, "lower_mark_eV": -2.6, "upper_mark_eV": -0.7}, "O 2p": {"electrons_per_atom": 4.7, "centre_eV": -1.9, "lower_mark_eV": -2.9, "upper_mark_eV": -0.9}, "I 5p": {"electrons_per_atom": 5.3, "centre_eV": -1.1, "lower_mark_eV": -2.5, "upper_mark_eV": -0.3}, "Cl 3p": {"electrons_per_atom": 5.5, "centre_eV": -2.18, "lower_mark_eV": -3.1, "upper_mark_eV": -0.9}}, "shares_within_0.3_eV_of_the_valence_band_top_percent": {"I 5p": 81, "O 2p": 9, "Cl 3p": 4, "La 5d": 3, "La 4f": 2, "the rest": 2}, "shares_within_0.3_eV_of_the_conduction_band_bottom_percent": {"La 4f": 58, "La 5d": 34, "the rest": 7}, "shares_of_the_highest_filled_state_percent": {"I 5p": 77, "O 2p": 15, "Cl 3p": 5, "La 4f": 1, "La 5d": 1, "the rest": 2}, "shares_of_the_lowest_empty_state_percent": {"La 4f": 48, "La 5d": 41, "the rest": 10}}, "ground_state": {"method": "r²SCAN", "program": "our DFT code", "energy_above_hull_meV_per_atom": 23, "magnetic_order": "none"}, "run_times": {"this_property": ["Our DFT code, r²SCAN single point with density of states (6 atoms, 108 k-points, 1,372-point k-mesh for the density of states): 56 s on 4 vCPUs (Intel Xeon)."]}}